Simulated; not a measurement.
{"material": "amorphous SiO₂/largely crystalline HfO₂ with an oxide layer of 75% Nd and 25% Sm", "family": "dipole layers between amorphous silica and largely crystalline hafnia", "design": {"dopant": "Sm", "codopant": "Nd", "share": 75}, "added_cations_1e14_per_cm2": {"Nd": 5.44, "Sm": 1.81}, "method": "Learned potentials made this structure. NEP89 quenched the two films, and PET-MAD relaxed them, and then, with every mass set to 25 u, melted the middle of the stack at 5000 K, held it at 3200 K for 4.5 ps, cooled it to 1400 K in 9 ps and then to 100 K, and relaxed it. r²SCAN in our DFT code at 500 eV (PAW, Γ point, dipole correction) then relaxed it for up to 12 steps, towards 0.12 eV/Å. Atoms tagged 0 stayed where the potentials put them, and those tagged 2 moved as one body. The undoped stacks' and crystalline oxides' values were calculated beforehand in our DFT code, with the same PAW files. A threshold shift is the vacuum step of a blank, which is the same stack with a layer of HfO₂, less this stack's. The learned potential is poor for open 4f shells, so it melted La in place of Nd, and only the DFT relaxation tells the two apart. There Nd is trivalent, with its 4f electrons held in the core, so their levels are left out of the gap. The learned potential is poor for open 4f shells, so it melted Y in place of Sm, and only the DFT relaxation tells the two apart. There Sm is trivalent, with its 4f electrons held in the core, so their levels are left out of the gap.", "check_against_measurements": "This method missed its check: for six elements, differences between mean shifts were 0.32 V off, where 0.25 was allowed and predicting no change gives 0.44. That supports a large change's direction, and not its size. The other quantities are unchecked. No measured shift was compared for Nd. No measured shift was compared for Sm.", "limits": "There is no silicon channel, gate metal or fixed charge, and the layer was put at the interface by hand. The potentials have no explicit long-range electrostatics. PET-MAD's energies favour large dipoles more than r²SCAN's do, so it probably exaggerates differences between layers. The slab's free faces can set its gap. The melt's height is fixed by an assumed volume for each oxide, which the added thickness mostly repeats.", "note": "This is one small glass. Its step scatters from glass to glass by 0.6 to 1.2 V, depending on the layer, so only the mean of many is a prediction. A state's shares are as our DFT code divides it among the atoms, and another division would give other shares.", "caution": "Some of these results are doubtful; see the notes after them.", "zero_of_the_shifts": "The blank only adds HfO₂ to HfO₂, which should shift nothing, yet its vacuum step lies 0.26 ± 0.05 V from that of the stack with no layer, for an unknown cause. So the zero of these shifts is unsure by about that much, and those from the blank were mostly more negative than the measured ones.", "threshold_shift_of_all_cells_V": {"mean": -0.48, "standard_error": 0.07, "cells": 128, "mean_from_the_stack_with_no_layer": -0.215}, "r2SCAN": {"vacuum_step_hafnia_less_silica_eV": -1.619, "slab_gap_eV": 4.006, "highest_filled_state_shares": {"O": 0.95, "Si": 0.02, "Hf": 0.0, "Nd": 0.03, "Sm": 0.0}, "lowest_empty_state_shares": {"O": 0.4, "Si": 0.0, "Hf": 0.6, "Nd": 0.0, "Sm": 0.0}, "threshold_shift_V": -0.305, "largest_force_left_eV_per_angstrom": 0.087, "dopants": {"Nd": {"effective_coordination_number": 5.09, "oxygen_bond_angstrom": 2.392, "share_of_its_oxygens_on_Si": 0.46, "share_of_its_oxygens_on_Hf": 0.46}, "Sm": {"effective_coordination_number": 6.03, "oxygen_bond_angstrom": 2.376, "share_of_its_oxygens_on_Si": 0.23, "share_of_its_oxygens_on_Hf": 0.77}}, "Si_O_Si_bridges": 43, "oxygens_on_one_Si": 10, "O_O_bonds": 0}, "structure_from_the_learned_potentials": {"cell_angstrom": [10.5, 10.5, 29.0], "elements": "O O O O O Si O Si O O O O Si O Si O Si O Si O O O O Si O Si Si Si O Si O O O Si O Si Si O Si Si O O Si O O Si O Si O O O O O O O Si Si O O O O Si O O O O O O Si O O Si O O O O Hf O Hf Hf Hf Hf O O O O O O O Hf O O O O O O Hf O Hf Hf O O O O O O Hf O O O O Hf O Hf O O O Hf O Hf O O O O Hf O O O O O Hf Hf Hf O O Hf Hf O O Hf O Hf Hf Hf O Nd O Sm O O O Sm O Nd O O Nd O O Nd Nd O O Nd", "tags": "11101000101010011001111111101001000111111101001000110011101000000100001011211122222121222121112122121111212211212121222222112212221211111211211211111111111111111111", "positions_angstrom": [[5.045, 0.928, 10.488], [2.558, 7.736, 9.848], [5.003, 4.047, 12.245], [7.817, 4.798, 7.87], [10.185, 3.876, 12.004], [1.522, 1.25, 6.119], [5.402, 3.393, 7.613], [4.64, 0.647, 6.25], [6.579, 7.875, 11.485], [2.52, 8.545, 5.299], [4.186, 4.409, 9.686], [1.077, 5.396, 6.6], [4.846, 10.434, 9.235], [9.558, 6.74, 7.831], [8.636, 4.002, 6.713], [9.423, 1.036, 9.197], [2.904, 7.473, 11.424], [3.071, 0.876, 6.005], [10.462, 2.067, 8.472], [4.031, 8.589, 12.029], [0.462, 9.9, 10.676], [7.484, 6.915, 9.305], [5.989, 10.149, 12.648], [9.093, 4.991, 11.558], [8.977, 0.551, 11.923], [7.063, 8.247, 15.187], [5.604, 8.578, 12.537], [1.106, 8.886, 6.016], [7.559, 4.392, 11.407], [4.436, 5.568, 5.618], [0.708, 10.421, 5.556], [0.703, 2.806, 9.772], [4.964, 9.688, 5.616], [10.241, 6.297, 6.411], [1.336, 2.779, 5.513], [7.12, 8.324, 10.005], [3.81, 4.566, 11.239], [8.389, 9.296, 10.055], [5.239, 1.001, 12.095], [9.476, 10.454, 10.469], [3.742, 6.12, 11.596], [9.494, 5.281, 10.008], [2.011, 4.146, 6.146], [1.103, 1.841, 12.39], [1.316, 8.785, 7.643], [4.153, 4.334, 8.097], [2.384, 3.894, 11.571], [5.995, 3.208, 6.088], [0.04, 7.7, 5.633], [4.352, 5.691, 7.238], [9.228, 6.224, 12.551], [8.52, 7.614, 15.132], [7.597, 3.036, 5.983], [9.241, 5.176, 5.744], [3.241, 10.091, 9.306], [0.95, 3.056, 11.371], [6.594, 3.66, 12.468], [9.753, 3.099, 7.454], [7.354, 3.726, 13.879], [5.626, 4.54, 5.224], [3.855, 8.33, 7.538], [4.02, 8.399, 5.908], [4.667, 7.1, 5.172], [5.421, 1.825, 5.484], [1.115, 1.322, 7.664], [5.857, 9.164, 9.359], [2.792, 3.655, 7.499], [5.012, 0.698, 7.834], [2.661, 8.774, 8.56], [3.067, 4.83, 5.104], [6.51, 2.027, 12.289], [8.626, 5.834, 8.799], [5.415, 8.904, 18.892], [7.713, 7.898, 19.135], [2.206, 2.098, 23.895], [1.692, 7.607, 12.463], [3.967, 9.949, 19.813], [5.743, 0.42, 20.306], [7.455, 8.496, 23.468], [2.204, 5.91, 22.373], [0.455, 8.497, 23.471], [0.455, 3.245, 23.47], [7.456, 7.023, 22.08], [7.155, 5.426, 18.188], [0.454, 9.747, 21.886], [7.495, 2.868, 17.993], [0.456, 1.774, 22.08], [5.706, 7.351, 23.894], [0.456, 4.497, 21.888], [5.891, 6.978, 18.616], [9.203, 9.79, 23.841], [9.268, 0.124, 20.038], [2.215, 3.143, 19.992], [0.436, 2.78, 18.1], [9.204, 2.098, 23.894], [9.161, 5.2, 16.22], [3.956, 8.496, 23.471], [7.454, 1.773, 22.08], [2.331, 1.9, 18.267], [5.704, 5.909, 22.372], [3.686, 0.409, 18.1], [1.301, 4.586, 14.999], [5.533, 5.887, 20.238], [0.165, 7.91, 18.863], [2.205, 7.349, 23.896], [0.621, 5.304, 18.046], [5.704, 0.66, 22.37], [9.205, 7.349, 23.896], [5.596, 3.308, 19.957], [3.987, 6.396, 17.985], [3.953, 4.495, 21.889], [0.621, 9.662, 19.696], [7.454, 9.746, 21.884], [1.981, 6.916, 18.479], [3.953, 9.746, 21.887], [2.16, 0.526, 20.212], [2.202, 9.791, 23.844], [2.204, 0.66, 22.371], [0.455, 7.024, 22.081], [9.205, 0.661, 22.369], [5.705, 2.1, 23.895], [5.704, 4.541, 23.846], [3.597, 3.392, 17.886], [9.228, 5.485, 20.107], [7.455, 3.245, 23.471], [3.955, 1.773, 22.081], [2.198, 5.7, 20.166], [3.954, 7.022, 22.084], [7.453, 4.496, 21.887], [2.202, 4.54, 23.847], [7.407, 4.038, 19.733], [9.205, 5.91, 22.371], [7.342, 9.765, 19.694], [3.788, 9.446, 15.614], [9.352, 2.23, 16.083], [1.928, 9.922, 16.155], [3.926, 4.311, 19.691], [9.204, 4.539, 23.844], [2.514, 8.54, 19.558], [9.041, 1.672, 18.107], [5.705, 9.791, 23.844], [0.399, 4.137, 19.808], [0.08, 3.908, 16.338], [3.955, 3.245, 23.472], [7.177, 9.871, 15.144], [0.041, 6.865, 14.179], [0.862, 9.614, 14.578], [4.064, 7.132, 15.732], [6.184, 7.622, 16.48], [3.911, 1.306, 12.911], [4.589, 5.072, 15.278], [9.132, 6.541, 18.089], [2.228, 1.53, 16.148], [6.69, 4.184, 16.05], [1.962, 7.726, 16.573], [5.865, 7.871, 14.003], [8.298, 1.166, 13.864], [7.672, 0.166, 17.957], [5.492, 2.242, 15.501], [3.408, 3.113, 14.702], [5.534, 0.33, 16.608], [9.178, 2.904, 19.864], [0.783, 0.07, 17.911], [1.814, 10.248, 12.44]]}, "structure_after_r2SCAN": {"cell_angstrom": [10.5, 10.5, 29.0], "elements": "O O O O O Si O Si O O O O Si O Si O Si O Si O O O O Si O Si Si Si O Si O O O Si O Si Si O Si Si O O Si O O Si O Si O O O O O O O Si Si O O O O Si O O O O O O Si O O Si O O O O Hf O Hf Hf Hf Hf O O O O O O O Hf O O O O O O Hf O Hf Hf O O O O O O Hf O O O O Hf O Hf O O O Hf O Hf O O O O Hf O O O O O Hf Hf Hf O O Hf Hf O O Hf O Hf Hf Hf O Nd O Sm O O O Sm O Nd O O Nd O O Nd Nd O O Nd", "tags": "11101000101010011001111111101001000111111101001000110011101000000100001011211122222121222121112122121111212211212121222222112212221211111211211211111111111111111111", "positions_angstrom": [[5.018, 1.045, 10.342], [2.442, 7.714, 9.816], [4.912, 4.063, 12.162], [7.817, 4.798, 7.87], [10.058, 3.848, 11.99], [1.522, 1.25, 6.119], [5.402, 3.393, 7.613], [4.64, 0.647, 6.25], [6.541, 7.863, 11.375], [2.52, 8.545, 5.299], [4.126, 4.475, 9.674], [1.077, 5.396, 6.6], [4.851, 10.435, 9.205], [9.558, 6.74, 7.831], [8.636, 4.002, 6.713], [9.403, 1.02, 9.118], [2.816, 7.534, 11.386], [3.071, 0.876, 6.005], [10.462, 2.067, 8.472], [3.94, 8.697, 11.82], [0.504, 9.976, 10.612], [7.475, 6.914, 9.25], [5.926, 10.184, 12.404], [9.01, 5.0, 11.525], [8.985, 0.636, 11.798], [6.705, 8.412, 15.003], [5.508, 8.633, 12.305], [1.106, 8.886, 6.016], [7.478, 4.418, 11.319], [4.436, 5.568, 5.618], [0.708, 10.421, 5.556], [0.681, 2.774, 9.809], [4.964, 9.688, 5.616], [10.241, 6.297, 6.411], [1.336, 2.779, 5.513], [7.152, 8.333, 9.933], [3.731, 4.652, 11.208], [8.458, 9.246, 10.028], [5.161, 1.052, 11.939], [9.488, 10.473, 10.409], [3.675, 6.2, 11.6], [9.497, 5.278, 9.998], [2.011, 4.146, 6.146], [1.175, 2.004, 12.522], [1.316, 8.785, 7.643], [4.153, 4.334, 8.097], [2.285, 4.026, 11.566], [5.995, 3.208, 6.088], [0.04, 7.7, 5.633], [4.352, 5.691, 7.238], [9.109, 6.266, 12.467], [8.182, 7.814, 15.194], [7.597, 3.036, 5.983], [9.241, 5.176, 5.744], [3.258, 10.061, 9.32], [0.881, 3.102, 11.395], [6.497, 3.673, 12.352], [9.753, 3.099, 7.454], [7.192, 3.704, 13.786], [5.626, 4.54, 5.224], [3.855, 8.33, 7.538], [4.02, 8.399, 5.908], [4.667, 7.1, 5.172], [5.421, 1.825, 5.484], [1.115, 1.322, 7.664], [5.903, 9.208, 9.314], [2.792, 3.655, 7.499], [5.012, 0.698, 7.834], [2.661, 8.774, 8.56], [3.067, 4.83, 5.104], [6.434, 2.05, 12.164], [8.626, 5.834, 8.799], [4.786, 9.166, 18.366], [7.061, 8.116, 18.744], [1.575, 2.348, 23.393], [1.707, 7.71, 12.547], [3.338, 10.186, 19.304], [5.095, 0.663, 19.805], [6.824, 8.745, 22.966], [1.573, 6.159, 21.871], [-0.176, 8.746, 22.969], [-0.176, 3.495, 22.968], [6.825, 7.272, 21.578], [6.482, 5.627, 17.715], [-0.176, 9.997, 21.384], [7.011, 3.076, 17.543], [-0.175, 2.024, 21.579], [5.075, 7.6, 23.392], [-0.175, 4.747, 21.386], [5.269, 7.214, 18.174], [8.572, 10.039, 23.34], [8.652, 0.352, 19.54], [1.634, 3.405, 19.529], [-0.129, 3.032, 17.666], [8.573, 2.348, 23.392], [8.534, 5.177, 15.803], [3.325, 8.745, 22.97], [6.823, 2.022, 21.578], [1.749, 2.164, 17.822], [5.073, 6.159, 21.87], [3.012, 0.57, 17.531], [0.834, 5.007, 14.68], [4.85, 6.159, 19.782], [-0.431, 8.144, 18.383], [1.574, 7.598, 23.395], [0.044, 5.547, 17.53], [5.073, 0.91, 21.868], [8.574, 7.598, 23.394], [5.017, 3.581, 19.45], [3.364, 6.607, 17.504], [3.322, 4.745, 21.387], [0.013, 9.871, 19.223], [6.824, 9.996, 21.383], [1.372, 7.141, 17.999], [3.322, 9.995, 21.385], [1.556, 0.78, 19.704], [1.572, 10.04, 23.343], [1.573, 0.91, 21.869], [-0.176, 7.273, 21.579], [8.574, 0.91, 21.867], [5.074, 2.349, 23.393], [5.073, 4.791, 23.345], [3.013, 3.625, 17.416], [8.6, 5.687, 19.604], [6.824, 3.494, 22.969], [3.324, 2.023, 21.58], [1.557, 5.955, 19.684], [3.324, 7.271, 21.582], [6.822, 4.746, 21.385], [1.571, 4.79, 23.346], [6.872, 4.247, 19.246], [8.574, 6.159, 21.87], [6.7, 9.998, 19.208], [3.179, 9.724, 15.038], [8.956, 2.25, 15.68], [1.379, 10.19, 15.787], [3.346, 4.575, 19.197], [8.573, 4.788, 23.342], [1.902, 8.77, 19.087], [8.524, 1.824, 17.702], [5.074, 10.04, 23.342], [-0.199, 4.4, 19.318], [-0.43, 4.071, 15.86], [3.324, 3.494, 22.97], [6.797, 10.025, 14.889], [-0.173, 7.17, 14.043], [0.316, 9.847, 14.205], [3.497, 7.23, 15.165], [5.653, 7.866, 16.16], [3.802, 1.314, 12.708], [4.123, 5.176, 14.833], [8.488, 6.82, 17.447], [1.589, 1.818, 15.689], [6.116, 4.266, 15.706], [1.347, 7.966, 16.082], [5.665, 7.924, 13.759], [8.126, 1.162, 13.731], [7.036, 0.412, 17.496], [4.884, 2.378, 15.225], [2.922, 3.209, 14.281], [4.953, 0.409, 16.147], [8.636, 3.099, 19.443], [0.124, 0.32, 17.463], [1.779, 10.345, 12.387]]}, "notes_on_the_results": {"known_limit": "Where our DFT code holds a lanthanide's 4f shell in the core, it uses pslibrary's PAW files with an added f projector. That projector was set by agreement with VASP, so a repeat in VASP isn't wholly independent. "}, "run_times": ["melt and quench of 2 cells with the learned potential PET-MAD, 64 runs (164 atoms): 2,916 to 4,838 s each on 4 vCPUs (AMD EPYC, Intel Xeon).", "r²SCAN relaxation in our DFT code, 128 runs (164 atoms): 154 to 1,115 s each on 16 vCPUs (AMD EPYC, Intel Xeon).", "HSE06 single point in our DFT code, 4 runs (164 atoms): 474 to 1,267 s each on 16 vCPUs (AMD EPYC, Intel Xeon)."]}